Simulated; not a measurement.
{"conductor": "Rh (fcc)", "boundary": "Σ3 (111)[1-10] symmetric tilt boundary (the coherent twin)", "disorientation_deg": 60.0, "guest": "Al", "series": ["The resistance that guests add to the Σ3 (111)[1-10] symmetric tilt boundary of Rh (fcc)", "The resistance that Al adds to conductors' grain boundaries"], "method": "Landauer transmission at zero bias between two semi-infinite perfect crystals, from plane-wave PAW DFT in our DFT code, in r²SCAN, PBEsol and LAK (the meta-GGA of Lebeda, Aschebrock and Kümmel), all on one structure. The junction's potential comes from a slab of 69 atoms, with about 15 Å or more of each crystal, k-points that span 38 Å or more, a Gaussian smearing of 0.1 eV and no search for lower electronic states. Each crystal's potential comes from a bulk run of its own. The plane waves fade out smoothly around 450 eV in r²SCAN, 360 eV in PBEsol and 570 eV in LAK. The conductance per area, G, is averaged over the electrons' energies at 300 K, with the atoms at rest, and is summed over 859 inequivalent k-points in r²SCAN, which the program refined. With G₁ and G₂ the perfect crystals' ballistic conductances, the specific resistance is 1/G − (1/G₁ + 1/G₂)/2, a formula that takes the arriving electrons' directions to be randomised. 1 fΩ m² is 10⁻¹⁵ Ω m². Those sizes and methods are of the cell with 5.33 guests per nm². The clean boundary has the same cutoffs, in its own repeat.", "structure_found_by": "The clean boundary is flat, ordered and at 0 K. 3,485 trials on interatomic potentials, ranked by the learned potential PET-MAD, proposed its forms. r²SCAN relaxed the best in a periodic bicrystal, whose boundaries are about 13 Å apart, and this is the lowest that ended soundly, or the simplest that ties with it. It was then set between two perfect crystals at r²SCAN's lattice, which were held at the offset of that bicrystal's grains, and r²SCAN relaxed the 20 Å between them again, in a slab with about 7 Å or more of each. At 1.33 guests per nm², a learned potential proposed the guest's sites, r²SCAN relaxed 2 of them, and the lowest sound one was taken. Each denser cell starts from that site in a smaller repeat, with no new search, so it needn't be the lowest form at its coverage, and whether it would form wasn't calculated. Every cell was relaxed as a bicrystal with guests at one of its two boundaries, whose grains could part and slide, and then between perfect crystals as the clean one was. The guests are an ordered array, and not a random one. The dilute guest had no moment over 0.1 μB, so no cell has spin.", "tests": "On 15 ordered grain boundaries in 11 conductors, 25 Å of each crystal in the slab changed the resistance by at most 0.5%. Relaxing a region about 10 Å thicker around each of those boundaries changed its resistance by at most 2%. As a second code, SIESTA with TBtrans repeated 200 of our smaller ordered boundaries in PBEsol, on the same structures and by the same formula. Of those, 95 had a guest, and 183 were drawn at random. It gave no result on 2 more. Our DFT code's whole resistance differed from SIESTA's by a median 1.3%, and by at most 20%. In seven null tests, in which the guest was the host's own atom in a shaken supercell, the resistance came within 1.5% of the clean boundary's, and our margin for a real change is twice that. Without the refined run, what the guests add in the main method moved by a median 0.2% of the clean boundary's resistance, and by at most 3%, in 51 cells of 19 cases. A null test at copper's coherent twin was then 3.6% off, so without that run the margin is 7% at a boundary that reflects under a tenth.", "lab_check": "We found no usable measurement of what a known amount of an impurity adds to a boundary's resistance. On elemental metals' clean boundaries this method missed its lab check, as in earlier studies, since real polycrystals resisted up to several times as much.", "the_dilute_site": {"about": "In r²SCAN, PBEsol and RPBE, on r²SCAN's structures, scaled to each method's lattice, at a fixed length and at 0 K. A negative energy favours the boundary over the guest's lowest site in the bulk. In 20 tests, twice the area moved such an energy by about 0.04 eV on average (3 to 6% of the mean size), and by 0.2 eV at most. The lab check above isn't of these energies.", "sort": "in place of Rh", "distance_from_the_boundary's_plane_A": 2.19, "segregation_energy_eV": {"r²SCAN": -0.09, "PBEsol": -0.08, "RPBE": -0.07}}, "by_coverage": [{"guests_per_nm2": 1.33, "guests'_spacing_along_their_rows_and_between_those_A": [9.3, 8.1], "doubts": ["Some of these results are doubtful; see the notes after them."], "results": {"r²SCAN": {"specific_resistance_fOhm_m2": 0.155, "conductance_per_fOhm_m2": 1.648, "perfect_crystal's_ballistic_conductance_per_fOhm_m2": 2.21, "percent_of_channels_reflected": 25.6, "program's_estimate_of_the_k_sum's_error_in_the_conductance_percent": 0.7}, "PBEsol": {"specific_resistance_fOhm_m2": 0.159, "conductance_per_fOhm_m2": 1.63, "perfect_crystal's_ballistic_conductance_per_fOhm_m2": 2.2, "percent_of_channels_reflected": 25.9, "program's_estimate_of_the_k_sum's_error_in_the_conductance_percent": 0.7}, "LAK": {"specific_resistance_fOhm_m2": 0.149, "conductance_per_fOhm_m2": 1.678, "perfect_crystal's_ballistic_conductance_per_fOhm_m2": 2.24, "percent_of_channels_reflected": 25.0, "program's_estimate_of_the_k_sum's_error_in_the_conductance_percent": 0.8}}, "clean_boundary's_specific_resistance_fOhm_m2": {"r²SCAN": 0.0737, "PBEsol": 0.0779, "LAK": 0.0672}, "added_resistance_fOhm_m2": {"r²SCAN": 0.0815, "PBEsol": 0.081, "LAK": 0.0819}, "added_as_percent_of_the_clean": {"r²SCAN": 111, "PBEsol": 104, "LAK": 122}, "agreement": "All 3 methods with a value have it raise the resistance, by 104% to 122%.", "in_r²SCAN": {"guest's_neighbours_within_1.25_times_its_shortest_bonds_A": {"Rh": [2.67, 2.67, 2.67, 2.67, 2.67, 2.67, 2.67, 2.67, 2.67, 2.69, 2.69, 2.69]}, "widening_over_the_clean_boundary_A": 0.0, "grains'_slide_from_the_start_A": 0.0, "largest_change_in_a_distance_under_3.5_A_from_the_start_A": 0.0, "guest's_Bader_charge_e": 2.14}, "notes_on_the_results": {"doubts": ["In r²SCAN and PBEsol and LAK this cell or the clean one lacks the second, refined self-consistent run, so their difference is less sure."]}}, {"guests_per_nm2": 3.2, "guests'_spacing_along_their_rows_and_between_those_A": [4.7, 6.7], "doubts": ["Some of these results are doubtful; see the notes after them."], "results": {"r²SCAN": {"specific_resistance_fOhm_m2": 0.302, "conductance_per_fOhm_m2": 1.325, "perfect_crystal's_ballistic_conductance_per_fOhm_m2": 2.21, "percent_of_channels_reflected": 40.1, "program's_estimate_of_the_k_sum's_error_in_the_conductance_percent": 0.7}, "PBEsol": {"specific_resistance_fOhm_m2": 0.306, "conductance_per_fOhm_m2": 1.315, "perfect_crystal's_ballistic_conductance_per_fOhm_m2": 2.2, "percent_of_channels_reflected": 40.3, "program's_estimate_of_the_k_sum's_error_in_the_conductance_percent": 0.7}, "LAK": {"specific_resistance_fOhm_m2": 0.298, "conductance_per_fOhm_m2": 1.342, "perfect_crystal's_ballistic_conductance_per_fOhm_m2": 2.24, "percent_of_channels_reflected": 40.0, "program's_estimate_of_the_k_sum's_error_in_the_conductance_percent": 0.7}}, "clean_boundary's_specific_resistance_fOhm_m2": {"r²SCAN": 0.0737, "PBEsol": 0.0779, "LAK": 0.0672}, "added_resistance_fOhm_m2": {"r²SCAN": 0.229, "PBEsol": 0.228, "LAK": 0.231}, "added_as_percent_of_the_clean": {"r²SCAN": 310, "PBEsol": 293, "LAK": 344}, "agreement": "All 3 methods with a value have it raise the resistance, by 293% to 344%.", "in_r²SCAN": {"guest's_neighbours_within_1.25_times_its_shortest_bonds_A": {"Rh": [2.66, 2.67, 2.67, 2.68, 2.68, 2.68, 2.68, 2.68, 2.68, 2.68, 2.7, 2.7]}, "widening_over_the_clean_boundary_A": 0.0, "grains'_slide_from_the_start_A": 0.0, "largest_change_in_a_distance_under_3.5_A_from_the_start_A": 0.04, "guest's_Bader_charge_e": 2.11}, "notes_on_the_results": {"doubts": ["In r²SCAN and PBEsol and LAK this cell or the clean one lacks the second, refined self-consistent run, so their difference is less sure."]}}, {"guests_per_nm2": 5.33, "guests'_spacing_along_their_rows_and_between_those_A": [4.7, 4.0], "doubts": ["Some of these results are doubtful; see the notes after them."], "results": {"r²SCAN": {"specific_resistance_fOhm_m2": 0.401, "conductance_per_fOhm_m2": 1.172, "perfect_crystal's_ballistic_conductance_per_fOhm_m2": 2.21, "percent_of_channels_reflected": 47.0, "program's_estimate_of_the_k_sum's_error_in_the_conductance_percent": 0.9}, "PBEsol": {"specific_resistance_fOhm_m2": 0.408, "conductance_per_fOhm_m2": 1.161, "perfect_crystal's_ballistic_conductance_per_fOhm_m2": 2.2, "percent_of_channels_reflected": 47.3, "program's_estimate_of_the_k_sum's_error_in_the_conductance_percent": 0.8}, "LAK": {"specific_resistance_fOhm_m2": 0.4, "conductance_per_fOhm_m2": 1.179, "perfect_crystal's_ballistic_conductance_per_fOhm_m2": 2.23, "percent_of_channels_reflected": 47.2, "program's_estimate_of_the_k_sum's_error_in_the_conductance_percent": 0.9}}, "clean_boundary's_specific_resistance_fOhm_m2": {"r²SCAN": 0.0737, "PBEsol": 0.0779, "LAK": 0.0672}, "added_resistance_fOhm_m2": {"r²SCAN": 0.328, "PBEsol": 0.33, "LAK": 0.333}, "added_as_percent_of_the_clean": {"r²SCAN": 445, "PBEsol": 424, "LAK": 495}, "agreement": "All 3 methods with a value have it raise the resistance, by 424% to 495%.", "in_r²SCAN": {"guest's_neighbours_within_1.25_times_its_shortest_bonds_A": {"Rh": [2.66, 2.66, 2.66, 2.67, 2.67, 2.67, 2.69, 2.69, 2.69, 2.69, 2.69, 2.69]}, "widening_over_the_clean_boundary_A": -0.01, "grains'_slide_from_the_start_A": 0.0, "largest_change_in_a_distance_under_3.5_A_from_the_start_A": 0.04, "guest's_Bader_charge_e": 2.11}, "notes_on_the_results": {"doubts": ["In r²SCAN and PBEsol and LAK this cell or the clean one lacks the second, refined self-consistent run, so their difference is less sure."]}}], "the_boundary": {"about": "In r²SCAN, for the clean boundary in the periodic bicrystal. A bond joins atoms within 3.24 Å. An atom is disturbed if its neighbours lie, as a root mean square, over a tenth of the shortest bond from their places in either grain. So small an energy is sensitive to the k-points. ", "lattice_constants_A": [3.801, 3.801, 3.801], "energy_J_m2": 0.133, "excess_volume_A3_per_A2": 0.0, "repeat's_area_A2": 6.3, "the_boundary's_plane_is": "a mirror", "disturbed_atoms_per_nm2": 16.0, "net_bonds_missing_per_nm2": 0.0, "shortest_distances_A": {"bicrystal": {"Rh–Rh": 2.68}, "bulk": {"Rh–Rh": 2.69}}}, "structure_at_5.33_guests_per_nm2": {"guest's_place_among_the_atoms_between_counted_from_0": 11, "repeat_in_the_plane_A": [[4.0312, 2.3274, 0.0], [-4.0312, 2.3274, 0.0]], "lower_crystal": {"fills_the_heights_below_A": 3.285, "vectors_A": [[1.3437, -2.3274, 0.0], [2.6874, 0.0, 0.0], [1.3437, -0.7758, 2.1943]], "atoms_A": [["Rh", 0.669, 3.492, 6.577]]}, "atoms_between_A": [["Rh", 3.357, 1.94, 4.377], ["Rh", -2.018, 1.94, 4.408], ["Rh", 0.669, 1.94, 4.377], ["Rh", 0.67, 3.492, 6.576], ["Rh", 2.013, 1.163, 6.576], ["Rh", -0.675, 1.164, 6.576], ["Rh", -0.68, 2.712, 8.791], ["Rh", 0.674, 0.385, 8.791], ["Rh", 2.013, 2.721, 8.791], ["Rh", 3.356, 1.94, 10.958], ["Rh", 0.669, 1.94, 10.958], ["Al", -2.018, 1.939, 10.971], ["Rh", 0.673, 3.493, 13.132], ["Rh", 2.013, 1.159, 13.132], ["Rh", -0.679, 1.166, 13.132], ["Rh", -2.019, 1.94, 15.329], ["Rh", 3.356, 1.94, 15.351], ["Rh", 0.669, 1.94, 15.351], ["Rh", 0.669, 0.388, 17.528], ["Rh", 2.012, 2.717, 17.528], ["Rh", -0.676, 2.715, 17.528], ["Rh", 0.669, 3.492, 19.723], ["Rh", 2.012, 1.164, 19.723], ["Rh", -0.676, 1.165, 19.723], ["Rh", 3.356, 1.941, 21.919], ["Rh", 0.669, 1.941, 21.919], ["Rh", -2.019, 1.941, 21.916]], "upper_crystal": {"fills_the_heights_above_A": 23.021, "vectors_A": [[-1.3437, 2.3274, 0.0], [-2.6874, 0.0, 0.0], [-1.3437, 0.7758, 2.1943]], "atoms_A": [["Rh", 0.669, 3.493, 19.73]]}}, "run_times": ["r²SCAN relaxation between two leads, in our DFT code, 2 runs (15 to 45 atoms): 10 to 112 s each on 16 vCPUs (AMD EPYC, Intel Xeon 6975P-C).", "r²SCAN relaxation of a bicrystal and its third vector, in our DFT code, 2 runs (144 atoms): 47 to 253 s each on 32 vCPUs (AMD EPYC 9755).", "r²SCAN relaxation between two leads, in our DFT code, 2 runs (75 to 180 atoms): 138 to 328 s each on 32 vCPUs (AMD EPYC, AMD EPYC 9755).", "r²SCAN transmission in our DFT code, 2 runs (115 to 276 atoms): 110 to 526 s each on one H100.", "PBEsol transmission in our DFT code, 2 runs (115 to 276 atoms): 107 to 576 s each on one H100.", "LAK transmission in our DFT code, 2 runs (115 to 276 atoms): 122 to 527 s each on one H100.", "r²SCAN transmission in our DFT code, 2 runs (23 to 69 atoms): 173 to 1,181 s each on 16 vCPUs (AMD EPYC 9755, Intel Xeon 6975P-C).", "PBEsol transmission in our DFT code, 2 runs (23 to 69 atoms): 87 to 860 s each on 16 vCPUs (AMD EPYC).", "LAK transmission in our DFT code, 2 runs (23 to 69 atoms): 253 to 1,438 s each on 16 vCPUs (Intel Xeon 6975P-C).", "r²SCAN relaxation of a bicrystal and its third vector, in our DFT code, 4 runs (36 to 60 atoms): 12 to 170 s each on 16 vCPUs (AMD EPYC, Intel Xeon, Intel Xeon 6975P-C)."]}